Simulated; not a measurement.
{"formula": "Bi2MgMnO6", "space_group": "R3", "property": "dielectric response", "method": {"name": "r²SCAN+U (U = 1.7 eV on Mn) finite displacements for the vibrations and the Born charges, by forces and Berry phases, and HSE06 perturbation theory for the electronic permittivity, at 0 K, in its magnetic order and averaged over that order's domains", "program": "dft", "known_error": "In our tests of this method on magnetic insulators in which HSE06 gave a value, most of them with a U, the electronic permittivity was typically 5% from the measured one (12 crystals, whose mean errors reached 10%), and the static one typically 7% (15, many measured at room temperature, whose mean errors reached 21%)."}, "notes": ["Perturbation theory here doesn't take r²SCAN with spin, so the electronic permittivity is HSE06's, on the same structure.", "r²SCAN can greatly overstate the polar distortion of a salt of Pb or Bi, and the frequencies and the static permittivity may then be well off.", "The indices and the reflectance, at normal incidence, hold well below the gap and above the vibrations, and the polarisability is by Clausius and Mossotti's relation. A single permittivity is a mean over directions, and the single index and the reflectance follow from the mean electronic permittivity. The principal indices are listed lowest first, and the birefringence is their spread.", "Tensors have x along a and y in the plane of a and b, and a Born tensor is that of the atom at its site's listed position, with a row for each direction of the field. An element's sites are numbered in the structure's order.", "The listed frequencies are harmonic, at Γ and transverse, with each degenerate set given once. Stability away from Γ wasn't calculated.", "The static permittivity is for a cell that keeps its shape, so it leaves out any part from a piezoelectric strain.", "The values leave out spin–orbit coupling.", "The remaining notes are on the crystal's structure and ground state.", "In our tests on oxides, the gap in r²SCAN with a U missed measured ones by 0.5 eV on average, and was about as often too wide as too narrow.", "r²SCAN+U can choose the wrong magnetic order, or give one to a crystal that really has none."], "values": {"static_permittivity": 39.9, "electronic_permittivity": 6.03, "ionic_permittivity": 33.9, "refractive_index": 2.46, "principal_refractive_indices": [2.413, 2.476, 2.476], "birefringence": 0.063, "reflectance_below_the_gap": 0.177, "electronic_polarisability_Å3_per_formula_unit": 17.9, "static_permittivity_tensor": [[46.7, 0, 0], [0, 46.7, 0], [0, 0, 26.4]], "electronic_permittivity_tensor": [[6.13, 0, 0], [0, 6.13, 0], [0, 0, 5.82]], "born_charges_e": [{"site": "Bi1", "mean": 4.74, "tensor": [[5.31, -0.41, 0], [0.41, 5.31, 0], [0, 0, 3.61]]}, {"site": "Bi2", "mean": 4.76, "tensor": [[4.51, 0.14, 0], [-0.14, 4.51, 0], [0, 0, 5.27]]}, {"site": "Mg", "mean": 2.62, "tensor": [[2.63, 0.25, 0], [-0.25, 2.63, 0], [0, 0, 2.59]]}, {"site": "Mn", "mean": 3.69, "tensor": [[3.73, 0.52, 0], [-0.52, 3.73, 0], [0, 0, 3.62]]}, {"site": "O1", "mean": -2.68, "tensor": [[-2.92, 0.4, 0.24], [0.37, -2.76, 0.67], [0.08, 0.8, -2.37]]}, {"site": "O2", "mean": -2.58, "tensor": [[-2.53, -0.69, 0.27], [-0.32, -2.56, -0.07], [0.37, -0.16, -2.66]]}], "infrared_active_frequencies_cm-1": [80, 116, 137, 159, 245, 252, 317, 332, 338, 350, 392, 408, 425, 457, 505, 561, 567, 682], "permittivity_that_each_adds": [9.6, 0.02, 12.9, 4.71, 0.06, 0.01, 0.32, 2.41, 0.97, 0.28, 0.15, 0.92, 0.52, 0.08, 0.19, 0.22, 0.53, 0.0], "other_optical_frequencies_cm-1": [], "highest_polar_longitudinal_frequency_cm-1": 684}, "structure": {"cell": {"a": 5.511, "c": 13.634}, "sites": [["Bi", "3a", 0, 0, 0], ["Bi", "3a", 0, 0, 0.4987], ["Mg", "3a", 0, 0, 0.225], ["Mn", "3a", 0, 0, 0.7172], ["O", "9b", 0.1075, 0.773, 0.789], ["O", "9b", 0.1162, 0.3635, 0.2947]], "relaxed_in": "r²SCAN+U (U = 1.7 eV on Mn)", "starting_structure": "a calculated one, made by putting other elements into a structure from the Materials Project or the Crystallography Open Database and relaxing it with the learned potential PET-OMat"}, "ground_state": {"method": "r²SCAN+U", "program": "dft", "energy_above_hull_meV_per_atom": 11, "magnetic_order": "antiferromagnetic"}, "notes_on_the_results": {"notes": ["Of the 33.9 that the ions add to the mean permittivity, 12.9 comes from the vibration at 137 cm⁻¹ (kinetic energy 41% O, 40% Bi and 15% Mn), 9.60 from that at 80 cm⁻¹ (85% Bi) and 4.71 from that at 159 cm⁻¹ (58% O, 22% Bi and 15% Mn). The polar vibrations' mean frequency, weighted by what each adds and taken over inverse squares, is 118 cm⁻¹.", "The lowest optical vibration's kinetic energy is 85% Bi, and the highest one's 99% O.", "For comparison, the crystal was relaxed again and calculated wholly in PBEsol, with a U of 3.9 eV on Mn. Its volume there is 0.9% smaller. Its gap on the k-mesh is then 1.54 eV. That gives a mean electronic permittivity of 7.38 and a static one of 38.8, with the lowest vibration at 84 cm⁻¹. That relaxation, and any run in PBEsol with phonons or Berry phases, count in this record's times, but not in its values."]}, "run_times": {"this_property": ["r²SCAN+U finite-difference Γ-point phonons with their ground state (20 atoms, 64 k-points, spin-polarised): 11 min on 16 vCPUs (AMD EPYC).", "r²SCAN+U single point with Berry-phase polarisation, 61 runs (20 atoms, 144 k-points, spin-polarised): 24 to 84 s each on 16 vCPUs, summing to 39 min.", "HSE06 single point (20 atoms, 24 k-points, spin-polarised): 35 s on 16 vCPUs (AMD EPYC).", "HSE06 DFPT permittivity and Born charges with their ground state (20 atoms, 24 k-points, further k-points of its own for the field's response, spin-polarised): 13 min on 32 vCPUs (Intel Xeon).", "PBEsol+U single point (20 atoms, 36 k-points, spin-polarised): 27 s on 4 vCPUs (AMD EPYC).", "PBEsol+U single point (20 atoms, 150 k-points, spin-polarised): 37 s on 16 vCPUs (AMD EPYC).", "PBEsol+U relaxation (20 atoms, 36 k-points, spin-polarised, 6 steps): 16 s on 16 vCPUs (AMD EPYC).", "PBEsol+U single point with band energies, 2 runs (20 atoms, 150 k-points, spin-polarised): 27 s (bands at 28 k-points) and 55 s (bands at 152 k-points) on 16 vCPUs (AMD EPYC).", "PBEsol+U DFPT Γ-point phonons, permittivity and Born charges with their ground state (20 atoms, 64 k-points, further k-points of its own for the field's response, spin-polarised): 2.4 min on 16 vCPUs (AMD EPYC).", "Together these used 22 vCPU-hours."]}}